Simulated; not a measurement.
{"series": "The resistivity of foreign atoms on the Ru site of RuSi (CsCl type)", "what_changes": "the foreign element", "about": "These values are gathered from the members' own records, and the series may have further members that aren't given here. A pair of members is compared in the methods that have both. The methods disagree on it if two put it in opposite orders, each by more than any stated margin, and it's otherwise too close to tell if one is within that margin. Signs are counted likewise. A percentage is null where the mean size is within the margin. Agreement between methods doesn't show that they're right.", "quantities": [{"quantity": "the added resistivity in the dilute limit, in µΩ·cm per at.%, as a mean over directions", "methods_and_checks": ["The cold residual resistivity of a lone relaxed defect, by plane-wave PAW DFT, with no spin–orbit coupling. This method passed its lab check on elemental metals. The main method differed from the measured residual resistivities of 67 solutes and vacancies, in 12 elemental metals, by 30% on average, where our limit for passing is 35%. The 6 vacancies were off by a factor of 1.6 on average (5 too high), and the 12 solutes in cobalt by a factor of 1.6 on average (11 too low). The worst was a magnetic solute, too low by a factor of 4.9 in r²SCAN, but within a quarter in three other functionals. The main method differed from 6 less certain values, among them Ru's only two, by a factor of 2.3 on average. We found no measurement for Rh, Ir or a compound."], "members": [{"member": "H bound to a vacancy on the Ru site", "r²SCAN": 3.88, "PBEsol": 3.88, "RPBE": 3.87, "LAK": 3.91}, {"member": "B bound to a vacancy on the Ru site", "r²SCAN": 11.3, "PBEsol": 11.7, "RPBE": 11.9, "LAK": 11.3}, {"member": "C bound to a vacancy on the Ru site", "r²SCAN": 27.0, "PBEsol": 25.3, "RPBE": 25.3, "LAK": 26.0}, {"member": "O bound to a vacancy on the Ru site", "note": "The small cell's value is 29% higher, so the large one's may not have converged.", "r²SCAN": 11.2, "PBEsol": 11.0, "RPBE": 10.8, "LAK": 11.4}, {"member": "F", "r²SCAN": 11.3, "PBEsol": 10.8, "RPBE": 10.8, "LAK": 11.5}, {"member": "Al", "r²SCAN": 3.59, "PBEsol": 3.62, "RPBE": 3.63, "LAK": 3.54}, {"member": "Cl bound to a vacancy on the Ru site", "r²SCAN": 24.4, "PBEsol": 23.2, "RPBE": 21.8, "LAK": 24.7}, {"member": "Ti", "note": "Its final runs have a smearing of 0.03 eV, in place of our usual 0.1, unless this note says otherwise. It has a moment only in r²SCAN, and r²SCAN tends to overstate metals' moments.", "r²SCAN": 9.16, "PBEsol": 40.3, "RPBE": 39.3}, {"member": "Co", "note": "Its final runs have a smearing of 0.03 eV, in place of our usual 0.1, unless this note says otherwise. It has a moment only in r²SCAN, and r²SCAN tends to overstate metals' moments.", "r²SCAN": 2.13, "PBEsol": 1.71, "RPBE": 1.65}, {"member": "Ni", "r²SCAN": 3.08, "PBEsol": 2.71, "RPBE": 2.84, "LAK": 3.1}, {"member": "Cu", "r²SCAN": 2.31, "PBEsol": 2.3, "RPBE": 2.36, "LAK": 2.27}, {"member": "Ge", "r²SCAN": 4.97, "PBEsol": 4.44, "RPBE": 4.89, "LAK": 6.83}, {"member": "W", "note": "The small cell's value is 39% higher, so the large one's may not have converged.", "r²SCAN": 5.22, "PBEsol": 5.76, "RPBE": 5.19, "LAK": 5.01}, {"member": "Pt", "note": "The small cell's value is 76% higher, so the large one's may not have converged. Spin–orbit coupling, which these values lack, raises the small cell's by 27%. In r²SCAN, PBEsol, RPBE and LAK the program warns that the defect's disturbance fills the supercell.", "r²SCAN": 1.61, "PBEsol": 1.5, "RPBE": 1.35, "LAK": 1.61}], "agreement": {"margin": 0.1, "PBEsol against r²SCAN": {"on_each_member's_sign": {"agree": 14, "disagree": 0}, "on_each_pair's_order": {"agree": 83, "disagree": 5, "too_close_to_tell": 3}, "mean_difference": 1.93, "mean_absolute_difference_as_percent_of_the_mean_size": 30.7, "mean_absolute_difference_in_changes_between_members_as_percent_of_their_mean_size": 60.1}, "RPBE against r²SCAN": {"on_each_member's_sign": {"agree": 14, "disagree": 0}, "on_each_pair's_order": {"agree": 83, "disagree": 5, "too_close_to_tell": 3}, "mean_difference": 1.75, "mean_absolute_difference_as_percent_of_the_mean_size": 30.6, "mean_absolute_difference_in_changes_between_members_as_percent_of_their_mean_size": 60.2}, "LAK against r²SCAN": {"on_each_member's_sign": {"agree": 12, "disagree": 0}, "on_each_pair's_order": {"agree": 62, "disagree": 1, "too_close_to_tell": 3}, "mean_difference": 0.109, "mean_absolute_difference_as_percent_of_the_mean_size": 3.6, "mean_absolute_difference_in_changes_between_members_as_percent_of_their_mean_size": 6.6}}}]}